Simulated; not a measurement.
{"formula": "CoGa2Cl8", "space_group": "C2/c", "property": "magnetic ground state among collinear orders", "method": {"name": "r²SCAN+U+rVV10 (U = 2.3 eV on Co)", "program": "dft", "known_error": "On oxides and halides with a U in our tests, it told rightly whether a magnet has a net moment or is an antiferromagnet in 158 of 184, missed measured ordered moments by 0.3 μB on average, and gave an order to 10 of 11 that really have none. Its competing phases and elements may have used any of our builds. Put on one zero, their energies agreed within 0.13 meV per atom in nine of ten, but about one magnetic run in fifty ended in another state."}, "notes": ["The moments are spins alone, and a site's is that within a sphere whose radius is about 0.4 of its atom's shortest bond.", "A label such as Cl1 counts that element's sites, in the structure's order.", "In our tests on five chlorides and bromides, the gap in r²SCAN with a U was up to 1.5 eV too narrow."], "caution": "Some of these results are doubtful; see the notes after them.", "structure": {"cell": {"a": 16.918, "b": 7.42, "c": 11.638, "beta": 131.72}, "sites": [["Co", "4e", 0, -0.0107, 0.25], ["Ga", "8f", 0.0894, 0.2551, 0.536], ["Cl", "8f", 0.0717, 0.2298, 0.1937], ["Cl", "8f", 0.0867, 0.2526, 0.723], ["Cl", "8f", 0.1553, 0.0036, 0.5253], ["Cl", "8f", 0.1688, 0.4923, 0.5569]], "relaxed_in": "r²SCAN+U+rVV10 (U = 2.3 eV on Co)", "starting_structure": "a calculated one from the Alexandria database"}, "values": {"magnetic_order": "antiferromagnetic", "kind_of_order_is_decided_in_this_method": false, "net_moment_μB_per_formula_unit": 0.0, "site_moments_μB": {"Co": [2.68, -2.68], "Cl1": [0.03, -0.03], "Cl3": [0.03, -0.03]}, "list_of_orders": [{"order": "the ground state's order (spins opposed in all of the Co–Co pairs at 5.82 Å and all at 7.25 Å)", "energy_meV_per_magnetic_atom": -0.3}, {"order": "spins opposed in all of the Co–Co pairs at 5.82 Å and half at 7.25 Å", "energy_meV_per_magnetic_atom": -0.3}, {"order": "spins opposed in half of the Co–Co pairs at 5.82 Å and all at 7.25 Å", "energy_meV_per_magnetic_atom": -0.3}, {"order": "spins opposed in half of the Co–Co pairs at 5.82 Å and none at 7.25 Å", "energy_meV_per_magnetic_atom": -0.2}, {"order": "parallel spins", "energy_meV_per_magnetic_atom": 0}]}, "ground_state": {"method": "r²SCAN+U+rVV10", "program": "dft", "energy_above_hull_meV_per_atom": 0}, "notes_on_the_results": {"notes": ["By their coarse meshes of k-points, the list's energies can be several meV off.", "The lowest orders that were compared lie within 1 meV per magnetic atom of each other, so in this method the crystal would order only below about 10 K, if at all, unless other pairs of spins couple more strongly.", "The magnetic order is undecided, since the lowest states are too close to rank with confidence. One of them has a net moment of 3.0 μB per formula unit, and the values are for another. Spins are opposed in all of the Co–Co pairs at 5.82 Å and in all at 7.25 Å. The spins form alternating (001) layers, 4.3 Å apart.", "This is the lowest state found from 15 collinear starts. The list's distances and energies, per Co, are from rougher runs with fewer k-points, on the structure relaxed from parallel spins. With the full k-points, and relaxed only where that promised a gain, this state lies 0.3 meV per Co below parallel spins. Relaxing this order promised next to no gain, so its structure is the one to which the parallel start relaxed. In the rougher runs, an opposed order at −0.3 meV per Co has a gap in r²SCAN+U+rVV10 that is 0.05 eV wider than parallel spins'. The list leaves out further states, from −0.2 up.", "The electrons with a U may settle in several states, and this is the lowest that a search found in this cell."]}}